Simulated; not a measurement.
{"material": "I4/mmm Pt₂Si(112) on Fm-3m Co₂MnAl(110)", "family": "joints between two conductors", "design": {"substrate": "Co2MnAl", "film": "Pt2Si", "fit": 1}, "method": "One abrupt interface between two stoichiometric slabs in vacuum, at 0 K, with the film strained to the substrate. Indices are on the axes of each space group's standard setting. Each crystal was relaxed beforehand in r²SCAN+rVV10 in VASP. The learned potential PET-MAD ranked its faces and endings, and with D3 chose the arrangement, and but for magnetic metals and some other magnets set the film's thinning and inner displacements and each slab's far face, which DFT holds as they are. r²SCAN+rVV10 in our DFT code (PAW, 480 eV, dipole correction) relaxed up to 6 Å on each side of the interface, and the same atoms of each slab alone, for up to three pairs of endings. The values are those of the pair with the highest work of separation less the cost of its two cuts, which is the potential's less what the bare slabs gain in DFT.", "check_against_measurements": {"summary": "The works were compared with published values for 30 pairs. The 6 pairs of solid elements, whose values rest on estimated surface energies, were 0.27 J/m² off (root mean square), but the 24 of a metal on a carbide, nitride or boride, mostly measured as liquid drops and then raised by 28% (the median by which the solid metals' calculated surface energies exceed their liquids' measured surface tensions), were 1.3 J/m² too high on average, and their differences hardly beat predicting none (1.15 against 1.26 J/m²). The work functions of 41 faces, nearly all of elements, were 0.31 eV off, and 0.11 eV too low on average. Works between other compounds, and the distance, are unchecked. About a fifth of the library was added after this comparison: most of its magnets, ordered alloys and semimetals, every crystal of over 24 atoms, and those with Pr, Nd or a noble gas.", "properties": {"work of separation": {"bar": "missed, with an error in a change of 1.18 J/m², against a bar of 0.45 and 1.44 for predicting no change", "least_change_taken_as_resolved": "1.45 J/m²"}, "contact potential": {"bar": "missed, with an error in a change of 0.41 eV, against a bar of 0.30 and 0.82 for predicting no change", "least_change_taken_as_resolved": "0.45 eV"}}}, "warnings": ["r²SCAN often makes a magnetic metal's moments too large, as it may Co₂MnAl's.", "Nothing tests how far the two crystals would react in time, or whether this interface could be grown. Other faces, endings or oxygen contents can give very different values."], "substrate": {"formula": "Co2MnAl", "space_group": "Fm-3m", "lattice_lengths_A": [5.646, 5.646, 5.646], "face": "(110)", "cells_in_the_ending": 1, "outer_planes_before_relaxing": "Co₂MnAl, Co₂MnAl at 2.0 Å", "on_the_relaxed_bare_face": "each element's outermost atom lies at a depth of 0.0 Å for Co, 0.1 Å for Mn and 0.1 Å for Al", "bare_work_function_eV": 4.81}, "film": {"formula": "Pt2Si", "space_group": "I4/mmm", "lattice_lengths_A": [3.938, 3.938, 5.954], "face": "(112)", "cells_in_the_ending": 1, "outer_planes_before_relaxing": "Pt₂Si, Pt₂Si at 2.0 Å", "on_the_relaxed_bare_face": "each element's outermost atom lies at a depth of 0.0 Å for Si and 0.1 Å for Pt", "note": "The lattice lengths are the unstrained crystal's, and the bare levels the strained film's.", "bare_work_function_eV": 5.35}, "fit": "1 cell of Pt₂Si(112) on 1 of Co₂MnAl(110), with [11-1] along [1-10], in 22.5 Å² and 42 atoms; the film is strained by +1.4% and −2.1% in the plane and +0.6% along its normal", "values": {"work_of_separation_J_per_m2": 4.61, "shortest_distance_across_A": 2.33, "contact_potential_eV": 0.53}, "standard_errors": {}, "definitions": {"work_of_separation_J_per_m2": "The energy to part the interface into two relaxed slabs, with the film still strained.", "shortest_distance_across_A": "The shortest distance between an atom of the substrate and one of the film.", "contact_potential_eV": "The film's work function less the substrate's, on the bare faces that join."}, "search": ["the learned potential PET-MAD, with D3's dispersion, relaxed 32 placings, and has a work of separation of 4.13 J/m² for this one", "Co₂MnAl ends, before relaxing and in one cell of its face, in Co₂MnAl, Co₂MnAl at 2.0 Å", "Pt₂Si ends, before relaxing and in one cell of its face, in Pt₂Si, Pt₂Si at 2.0 Å", "the potential has no spin, and was given Ni in place of Co and Cr in place of Mn", "in the search, magnetic Co₂MnAl kept its bulk's structure throughout"], "other_endings": [], "bonding": "shortest distance across 2.33 Å (Si–Co, the film's atom first); contacts within 1.17 times their covalent radii and 0.7 Å of both atoms' shortest: Si–Co 8.9 per nm² at 2.33 Å, Pt–Al 8.9 per nm² at 2.56 Å, Pt–Mn 8.9 per nm² at 2.62 Å, Pt–Co 17.7 per nm² at 2.82 Å, Si–Mn 8.9 per nm² at 2.86–2.87 Å", "magnetism": ["bulk Co₂MnAl is ferromagnetic, with 0.8 µB on Co and 2.9 µB on Mn and 4.1 µB for each formula unit, which came lowest from 10 collinear starts in VASP's r²SCAN before it was relaxed, by 54 meV for each magnetic atom; longer and non-collinear orders weren't tried, and the real crystal's may differ", "in our DFT code's spheres, which differ from VASP's, its magnetic atoms nearest the interface have 1.2 µB on Co and 3.1 µB on Mn, against 1.5 µB on Co and 3.4 µB on Mn at the bare face; inside the slab they have 0.9 µB on Co and 2.8 µB on Mn", "with spins started as in the bulk, the joined cell has 28.6 µB, and its parts 29.7"], "moments_of_the_structures_atoms_bohr_magnetons": [1.42, 1.42, 3.42, -0.11, 1.02, 1.02, 2.88, -0.11, 0.86, 0.86, 2.83, -0.1, 0.86, 0.86, 2.81, -0.1, 1.01, 1.01, 2.97, -0.1, 1.19, 1.19, 3.12, -0.08, 0.0, 0.0, 0.0, -0.0, -0.0, 0.0, -0.0, -0.0, -0.0, 0.0, 0.0, -0.0, 0.01, 0.01, -0.0, 0.02, 0.02, -0.03], "structure": {"cell_A": [[3.992, 0.0, 0.0], [0.0, 5.646, 0.0], [0.0, 0.0, 35.84]], "symbols": "Co Co Mn Al Co Co Mn Al Co Co Mn Al Co Co Mn Al Co Co Mn Al Co Co Mn Al Pt Pt Si Pt Pt Si Pt Pt Si Pt Pt Si Pt Pt Si Pt Pt Si", "substrate_atoms": 24, "positions_from_the_learned_potential_A": [[0.0, 1.41, 6.8], [0.0, 4.23, 6.8], [2.0, 2.82, 6.8], [2.0, 0.0, 6.8], [2.0, 4.23, 8.8], [2.0, 1.41, 8.8], [0.0, 0.0, 8.8], [0.0, 2.82, 8.8], [0.0, 1.41, 10.79], [0.0, 4.23, 10.79], [2.0, 2.82, 10.79], [2.0, 0.0, 10.79], [2.0, 4.23, 12.79], [2.0, 1.41, 12.79], [0.0, 0.0, 12.79], [0.0, 2.82, 12.79], [0.0, 1.41, 14.79], [0.0, 4.23, 14.79], [2.0, 2.82, 14.79], [2.0, 0.0, 14.79], [2.0, 4.23, 16.78], [2.0, 1.41, 16.78], [0.0, 0.0, 16.78], [0.0, 2.82, 16.78], [2.59, 4.2, 28.93], [2.59, 1.44, 28.93], [0.59, 2.82, 29.04], [0.59, 1.41, 26.95], [0.59, 4.23, 26.95], [2.58, 5.64, 27.04], [2.57, 4.24, 24.95], [2.57, 1.4, 24.95], [0.57, 2.82, 24.96], [0.57, 1.41, 22.95], [0.57, 4.23, 22.95], [2.56, 5.64, 22.93], [2.55, 4.24, 20.93], [2.55, 1.4, 20.93], [0.55, 2.82, 20.95], [0.54, 1.42, 18.95], [0.54, 4.23, 18.95], [2.51, 0.0, 18.74]], "relaxed_positions_A": [[0.0, 1.41, 6.8], [0.0, 4.23, 6.8], [2.0, 2.82, 6.8], [2.0, 0.0, 6.8], [2.0, 4.23, 8.8], [2.0, 1.41, 8.8], [0.0, 0.0, 8.8], [0.0, 2.82, 8.8], [0.0, 1.41, 10.79], [0.0, 4.23, 10.79], [2.0, 2.82, 10.79], [2.0, 0.0, 10.79], [2.0, 4.24, 12.8], [2.0, 1.4, 12.8], [0.0, 0.0, 12.78], [0.0, 2.82, 12.78], [0.01, 1.41, 14.77], [0.01, 4.23, 14.77], [2.0, 2.82, 14.81], [2.0, 0.0, 14.82], [2.0, 4.22, 16.89], [2.0, 1.42, 16.89], [0.01, 0.0, 16.68], [0.01, 2.82, 16.73], [2.03, 4.2, 28.87], [2.03, 1.45, 28.88], [0.03, 2.83, 28.98], [0.03, 1.41, 26.9], [0.03, 4.24, 26.89], [2.02, 5.65, 26.98], [2.01, 4.24, 24.9], [2.01, 1.4, 24.9], [0.01, 2.82, 24.91], [0.01, 1.41, 22.89], [0.01, 4.24, 22.89], [2.01, 5.65, 22.87], [2.0, 4.24, 20.88], [2.0, 1.4, 20.88], [0.01, 2.82, 20.89], [0.01, 1.43, 18.88], [0.01, 4.22, 18.88], [2.0, 0.0, 18.74]], "largest_force_eV_per_A": 0.022}, "run_times": ["structure search with the learned potential PET-MAD and D3 (42 atoms): 128 s on 16 vCPUs (AMD EPYC).", "r²SCAN+rVV10 relaxation of a slab in our DFT code, 3 runs (18 to 42 atoms): 37 to 331 s each on 16 vCPUs (AMD EPYC).", "r²SCAN+rVV10 single point of a slab in our DFT code, 3 runs (18 to 42 atoms): 22 to 218 s each on 16 vCPUs (AMD EPYC)."]}